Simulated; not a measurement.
{"formula": "CuSe", "space_group": "P6_3/mmc", "property": "relaxed structure and formation energy", "method": {"name": "r²SCAN", "program": "dft", "known_error": "On compounds other than oxides and halides in our tests, it missed measured formation enthalpies by 0.06 eV per atom and volumes by 1.6% on average. Its competing phases and elements may have used any of our builds. Put on one zero, their energies agreed within 0.13 meV per atom in nine of ten, but about one magnetic run in fifty ended in another state."}, "notes": ["A learned potential took the relaxation's first steps, and DFT finished it. No distortion of lower symmetry was looked for, except any that an order of spins or orbitals brings, so the crystal may be unstable against one.", "The hull is built from a list of measured and predicted phases of these elements, in the same method. Most of those were relaxed by a learned potential and then loosely by DFT, which in a few left the potential's cell as it was.", "In our tests the cohesive energies of 22 transition metals missed by 0.4 eV per atom on average, and a compound carries its elements' errors in proportion.", "The states at the Fermi level are averaged over about 0.1 eV.", "A label such as Cu1 counts that element's sites, in the structure's order.", "The formation energy is relative to fcc Cu and trigonal Se.", "The relaxed crystal is itself among the listed phases, one from the Materials Project."], "values": {"formation_energy_eV_per_atom": -0.181, "energy_above_hull_meV_per_atom": 22, "cohesive_energy_eV_per_atom": 3.39, "band_gap_eV": 0.0, "states_at_fermi_level_per_eV_per_atom": 0.29, "unenhanced_sommerfeld_coefficient_mJ_per_K2_per_mol_of_atoms": 0.68, "density_g_per_cm3": 5.95, "volume_Å3_per_atom": 19.88, "magnetic_order": "none", "dimensions_of_bonding": 3, "is_polar": false, "nearest_neighbours_Å": {"Cu–Se": 2.3}, "neighbours": {"Cu1": "3 Se at 2.30 Å [CuSe₃ trigonal plane]", "Cu2": "4 Se (3 at 2.40 and 1 at 2.47 Å) [CuSe₄ tetrahedron, angles 106 to 113°]", "Se1": "5 Cu (3 at 2.30 and 2 at 2.47 Å)", "Se2": "3 Cu at 2.40 Å and 1 Se at 2.40 Å"}, "shortest_distances_of_other_pairs_Å": {"Cu–Cu": 3.37}, "lowest_mixture_of_other_formulas": [{"formula": "Cu9Se10", "space_group": "P3m1", "share_of_atoms": 0.792, "formation_energy_eV_per_atom": -0.18, "structure_is_from": "our own calculations"}, {"formula": "Cu3Se2", "space_group": "P-42_1m", "share_of_atoms": 0.208, "formation_energy_eV_per_atom": -0.191, "structure_is_from": "the Materials Project"}], "energy_above_that_mixture_meV_per_atom": 1}, "measured": ["The measured enthalpy of formation is −0.205 eV per atom, at 298 K, by calorimetry, taken here to be of the form with space group P6_3/mmc (quoted by Tang et al., Metals, 2022).", "A measured enthalpy of formation is usually for about 298 K, and from the elements in their standard states. It includes zero-point motion and the heat that the compound and its elements take up from 0 K, which a calculated formation energy leaves out.", "Measured: cohesive energy 603 kJ/mol, or 3.12 eV per atom (heats of formation).", "Measured: cohesive energy 603 kJ/mol (heats of formation).", "Measured: cohesive energy 3.12 eV per atom (heats of formation).", "Measured: density 5.99 g/cm³ (298 K).", "Measured: density 6.122 g/cm³ (klockmannite, 298 K, X-ray density).", "Measured: formation enthalpy -39.5 kJ/mol (α, 298.15 K, direct synthesis calorimetry).", "Measured: formation enthalpy -39.5 kJ/mol (298 K).", "Measured: volume 19.31 Å³/atom (diffraction)."], "structure": {"cell": {"a": 3.985, "c": 17.351}, "sites": [["Cu", "2c", "1/3", "2/3", 0.25], ["Cu", "4f", "1/3", "2/3", 0.6077], ["Se", "2d", "1/3", "2/3", 0.75], ["Se", "4e", 0, 0, 0.0693]], "relaxed_in": "r²SCAN", "before_relaxation": {"source": "a calculated one from the Materials Project", "space_group": "P6_3/mmc", "cell": {"a": 4.021, "c": 17.485}, "sites": [["Cu", "2c", "1/3", "2/3", 0.25], ["Cu", "4f", "1/3", "2/3", 0.6077], ["Se", "2d", "1/3", "2/3", 0.75], ["Se", "4e", 0, 0, 0.0695]]}}, "notes_on_the_results": {"notes": ["Through its 3 Se, Cu1 shares corners with 12 Cu (Cu–Se–Cu 90 to 120°). Through its 4 Se, Cu2 shares corners with 10 Cu (Cu–Se–Cu 90 to 180°).", "The crystal lies 22 meV per atom above another structure of this formula, one from our own calculations in space group P-3m1. That structure has a formation energy of −0.203 eV per atom and 19.7 Å³ per atom, and is listed with 8 atoms in its primitive cell. On its own mesh of k-points, that structure's gap is zero in r²SCAN.", "No lower state came from starting with parallel spins.", "Its electrons could fill whole bands, but these overlap the next by at least 1.54 eV."]}, "run_times": {"relaxation_and_ground_state": ["r²SCAN single point, 5 runs (12 atoms): from 6 s (162 k-points, light settings) to 12 s (162 k-points, spin-polarised, light settings) on 4 vCPUs (AMD EPYC), summing to 52 s.", "r²SCAN relaxation, 2 runs (12 atoms, 5 steps): 9 s (300 k-points) and 17 s (441 k-points) on 16 vCPUs (AMD EPYC).", "r²SCAN single point with band energies (12 atoms, 300 k-points, bands at 114 k-points): 10 s on 16 vCPUs (AMD EPYC).", "Together these used 13 vCPU-minutes."]}}